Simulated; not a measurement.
{"formula": "TiMoAl2", "space_group": "P4/mmm", "property": "orbital make-up of the electronic states", "method": {"name": "r²SCAN, with Löwdin's projections of the states", "program": "our DFT code", "known_error": "In our tests on 61 crystals, our DFT code and VASP agreed within 0.05 eV on a centre and 1 point on a share nine times in ten, but another choice of orbitals often changes a share by 10 to 60% of itself, and typically moves a centre by 0.1 eV, or by 0.3 for an early metal's d and 0.7 for a metal's p."}, "notes": ["Our DFT code projects the states on free atoms' orbitals, made orthogonal by Löwdin's method, and our own script averages over energy, so counts and shares are approximate.", "A shell's centre is the mean energy of the middle 80% of its filled states, over all its element's atoms, and its marks are the means around their 10% and 90% points. Its count includes its share of the bonds, so a formally empty shell has one too.", "Energies are from the Fermi level, and states are counted down to −17 eV. A shell may have gaps between its marks, so its centre is a mean and needn't be a level. Weight in a distant band can pull a mark far out, and the centre too.", "Densities of states are of both spins, and are converged to about 5%, except beside narrow peaks and in dips. Those at the Fermi level are averaged over about 0.1 eV, so beside a steep edge they take in its tail.", "The rest of the states lies in shells that aren't named, such as most elements' outer s, or in no orbital, as between the atoms. Most metals' empty p shells aren't projected on, so their neighbours' counts and shares take in part of that weight."], "structure": {"cell": {"a": 3.835, "c": 4.184}, "sites": [["Ti", "1a", 0, 0, 0], ["Mo", "1c", 0.5, 0.5, 0], ["Al", "2e", 0, 0.5, 0.5]], "relaxed_in": "r²SCAN", "starting_structure": "a calculated one from the Alexandria database"}, "values": {"filled_shells": {"Ti 3d": {"electrons_per_atom": 2.9, "centre_eV": -1.95, "lower_mark_eV": -4.5, "upper_mark_eV": -0.4}, "Mo 4d": {"electrons_per_atom": 5.5, "centre_eV": -2.3, "lower_mark_eV": -4.6, "upper_mark_eV": -0.6}, "Al 3p": {"electrons_per_atom": 2.3, "centre_eV": -3.61, "lower_mark_eV": -7.2, "upper_mark_eV": -1.1}}, "states_at_the_fermi_level_per_eV_per_atom": 0.56, "mean_states_per_eV_per_atom_in_ranges_from_the_fermi_level": {"−1.5 to 0 eV": 0.58, "−0.3 to 0 eV": 0.51, "0 to 0.3 eV": 0.63, "0 to 1.5 eV": 0.71}, "shares_at_the_fermi_level_percent": {"Mo 4d": 43, "Ti 3d": 30, "Al 3p": 16, "the rest": 12}, "states_at_the_fermi_level_per_eV_per_atom_of_its_element": {"Ti 3d": 0.67, "Mo 4d": 0.95, "Al 3p": 0.17}}, "ground_state": {"method": "r²SCAN", "program": "our DFT code", "energy_above_hull_meV_per_atom": 49, "magnetic_order": "none"}, "notes_on_the_results": {"notes": ["Within 1.5 eV of the Fermi level the density of states, per eV and atom and averaged over about 0.1 eV, is highest (1.00) at +1.10 eV. Within 1.5 eV of the Fermi level it is lowest (0.48) at −0.10 eV."]}, "run_times": {"this_property": ["Our DFT code, r²SCAN single point with density of states (4 atoms, 9×9×9 k-mesh, 4,624-point k-mesh for the density of states): 13 s on 4 vCPUs (AMD EPYC)."]}}